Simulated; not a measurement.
{"formula": "WSiO5", "space_group": "C2/c", "property": "surface energy and band edges", "of": {"face": "(1 1 -1)", "terminations": ["half a plane of O, with half a plane of O at 0.19 Å and 2 O at 0.86 Å beneath it as cut", "half a plane of O, with half a plane of O at 0.19 Å and W at 0.89 Å beneath it as cut"]}, "method": {"name": "r²SCAN on a slab", "program": "dft"}, "notes": ["The cut isn't flat, but goes round some atoms.", "The cut breaks 6.9 W–O (1.90 to 1.91 Å) and 1.4 Si–O (1.61 Å) bonds per nm², for the two new faces together.", "The slab's two sides differ, so its energy and stress are their means, and any pair of numbers is in the order of the terminations.", "The slab is bare and stoichiometric. A learned potential (PET-OMat) chose its cut.", "The values leave out spin–orbit coupling.", "The remaining notes are on the crystal's structure and ground state.", "The gap in r²SCAN is typically 20 to 30% too narrow, by our tests."], "caution": "Some of these results are doubtful; see the notes after them.", "structure": {"cell": {"a": 7.431, "b": 7.417, "c": 7.341, "beta": 119.5}, "sites": [["W", "4a", 0, 0, 0], ["Si", "4e", 0, 0.3775, 0.25], ["O", "4e", 0, 0.9345, 0.25], ["O", "8f", -0.001, 0.2457, 0.072], ["O", "8f", 0.2054, 0.5005, 0.3517]], "relaxed_in": "r²SCAN", "starting_structure": "a calculated one from the Alexandria database", "slab": {"atoms": 140, "thickness_A": 24.2, "surface_cell": {"a": 5.25, "b": 13.87, "gamma": 89.4}}}, "values": {"mean_surface_energy_J_per_m2": null, "ionisation_energy_eV": null, "electron_affinity_eV": null}, "ground_state": {"method": "r²SCAN", "program": "dft", "energy_above_hull_meV_per_atom": 62, "magnetic_order": "none"}, "notes_on_the_results": {"notes": ["As cut, the slab has an electric field inside, from a polar cut or from charge that passes between its sides, and it wasn't relaxed. Another termination of this face needn't have one. Such a field tilts a slab's levels, and makes its energy depend on its thickness. So its figures are unreliable, and none is given as a value."], "on_the_method": {"known_error": "None applies, since it gives no value."}}, "run_times": {"this_property": ["The learned potential PET-OMat, first guess at the structure, which DFT may not use (14 atoms): 9 s on 4 vCPUs (AMD EPYC).", "The learned potential PET-OMat, screening and relaxations of candidate slabs, 4 runs (at most 128 atoms): from 1.9 min (1 face) to 28 min (13 faces) on 16 vCPUs (AMD EPYC), summing to 39 min.", "r²SCAN relaxation in a fixed cell, 5 runs (cell with vacuum): from 30 s (42 atoms, 12 k-points, 10 steps) to 66 s (70 atoms, 12 k-points, 9 steps) on 16 vCPUs, summing to 3.8 min.", "r²SCAN relaxation in a fixed cell (56 atoms, 9 k-points, cell with vacuum, 8 steps): 2.2 min on 4 vCPUs (Intel Xeon).", "r²SCAN single point, 9 runs: from 6 s (14 atoms, 60 k-points) to 67 s (42 atoms, 12 k-points, cell with vacuum) on 4 vCPUs, summing to 4.6 min.", "r²SCAN single point, 11 runs: from 12 s (56 atoms, 4 k-points, cell with vacuum) to 13 min (140 atoms, 44 k-points, cell with vacuum) on 16 vCPUs, summing to 29 min.", "r²SCAN single point with band energies, 3 runs (cell with vacuum): from 59 s (84 atoms, 9 k-points, bands at 20 k-points) to 87 s (84 atoms, 9 k-points, bands at 16 k-points) on 16 vCPUs (Intel Xeon), summing to 3.6 min.", "r²SCAN single point with band energies, 2 runs (14 atoms, bands at 1 k-point): 5 s (45 k-points) and 13 s (54 k-points) on 4 vCPUs (Intel Xeon).", "HSE06 single point with band energies (14 atoms, 54 k-points, bands at 2 k-points): 12 s on 16 vCPUs (AMD EPYC).", "HSE06 single point, 3 runs (cell with vacuum): from 62 s (56 atoms, 4 k-points) to 75 s (42 atoms, 6 k-points) on 16 vCPUs (Intel Xeon), summing to 3.4 min.", "Together these used 22 vCPU-hours.", "These runs were for 5 cuts of its faces together."]}}